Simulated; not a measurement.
{"formula": "TmIrSn", "space_group": "P-62m", "property": "electric field gradients and quadrupole couplings", "method": {"name": "r²SCAN", "program": "our DFT code", "known_error": "These runs use's own PAW data, which differ from the ground state's."}, "notes": ["The gradients are for atoms at rest. Vzz is the tensor's principal value of largest size. A coupling is the size of eQVzz/h, for the isotope's tabulated quadrupole moment Q (Stone, IAEA, INDC(NDS)-0833, 2021). A site's number counts its element's sites in the structure's order.", "Spin–orbit coupling is left out, which can move the gradients at and beside Ir and Sn. In our tests it moved some heavy elements' by next to nothing, and Bi's in Bi₂Se₃ by over half.", "In our tests on five metals of lanthanides with 4f in the core, each relaxed in both codes, our DFT code's and VASP's gradients at atoms other than the lanthanide and Pt differed by up to a quarter, and small ones and their asymmetries by more.", "Any hyperfine field from the 4f moments of Tm is left out.", "The remaining notes are on the crystal's structure and ground state.", "Tm is calculated as trivalent, with its 4f electrons held in the core, so their moment and levels are left out. Its PAW file is pslibrary's, regenerated with an added f projector that was set by agreement with VASP.", "The ground state's values with spin–orbit coupling are our DFT code's without it, plus the changes that VASP finds in r²SCAN, since our DFT code can't add it with our PAW files that hold 4f electrons in the core."], "caution": "Some of these results are doubtful; see the notes after them.", "structure": {"cell": {"a": 7.446, "c": 3.827}, "sites": [["Tm", "3f", 0.4037, 0, 0], ["Ir", "1a", 0, 0, 0], ["Ir", "2d", "1/3", "2/3", 0.5], ["Sn", "3g", 0.737, 0, 0.5]], "relaxed_in": "r²SCAN", "starting_structure": "a calculated one from the Materials Project"}, "values": {"sites": {"Tm": {"Vzz_1e21_V_per_m2": null}, "Ir1": {"Vzz_1e21_V_per_m2": 18.5, "asymmetry": 0.0, "Vzz_axis": "along c", "isotope": "191Ir", "quadrupole_coupling_size_MHz": 365, "highest_NQR_line_MHz": 182}, "Ir2": {"Vzz_1e21_V_per_m2": 41.2, "asymmetry": 0.0, "Vzz_axis": "along c", "isotope": "191Ir", "quadrupole_coupling_size_MHz": 813, "highest_NQR_line_MHz": 407}, "Sn": {"Vzz_1e21_V_per_m2": 5.3, "asymmetry": 0.8}}}, "ground_state": {"method": "r²SCAN", "program": "our DFT code", "energy_above_hull_meV_per_atom": 0, "magnetic_order_without_4f_moments": "none"}, "notes_on_the_results": {"notes": ["In 10²¹ V/m², Vzz comes out as +7.15 (asymmetry 0.49) at Tm. That isn't given as a value, since the 4f electrons are frozen as a round shell, which leaves out their own gradient.", "By Löwdin's projections in our DFT code, Ir1's d orbitals hold 8.18 electrons, and dxy + dx²−y² − (dxz + dyz)/2 − dz² is +0.07, with z along the axis of Vzz; Ir2's d orbitals hold 8.19 electrons, and dxy + dx²−y² − (dxz + dyz)/2 − dz² is −0.05, with z along the axis of Vzz. These counts move charge from anions to cations, so they compare only between sites with like neighbours, and to about 0.03 electron. A positive imbalance makes Vzz more positive, but uneven p orbitals, which aren't counted, often outweigh it.", "The gradient at Ir1 and Ir2 is less sure than the known error says.", "At Sn, a coarser mesh of k-points may change the gradient by up to a quarter, or by 0.04 × 10²¹ V/m² where it is small.", "The remaining notes are on the crystal's structure and ground state.", "Learned potentials relaxed some other structures of this formula and put them higher, and DFT didn't calculate them, so one may still be lower."]}, "run_times": {"this_property": ["Our DFT code, r²SCAN single point with electric field gradients (9 atoms, 2,541 k-points): 73 s on 4 vCPUs (Intel Xeon).", "Our DFT code, r²SCAN single point with electric field gradients on a coarser k-mesh as a check (9 atoms, 1,377 k-points): 2.1 min on 4 vCPUs (Intel Xeon).", "Our DFT code, r²SCAN single point (9 atoms, 637 k-points): 34 s on 4 vCPUs (AMD EPYC).", "Together these used 16 vCPU-minutes."]}}